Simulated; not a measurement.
{"title": "A matched pair for the selective deposition of Mo: MoCl₅, with MeSH as the inhibitor, on W(110) and on Si₃N₄", "precursor": "MoCl₅ [molybdenum pentachloride]", "inhibitor": "MeSH [methanethiol]", "co-reactant": "H₂ [hydrogen]", "series": ["Selective deposition: each precursor, after MeSH [methanethiol], on two surfaces. The first is bare W(110), and the second is amorphous Si₃N₄ with 4.3 NH₂ and 4.3 NH per nm²", "Selective deposition: MoCl₅ [molybdenum pentachloride], after each inhibitor, on two surfaces. The first is bare W(110), and the second is amorphous Si₃N₄ with 4.3 NH₂ and 4.3 NH per nm²"], "method": "Plane-wave PAW DFT, on periodic slabs. Learned potentials quenched any glass and proposed the poses and paths, and r²SCAN+rVV10 refined the lowest, so it gives the structures, bond lengths and charges. The other functionals' energies are single points on those structures, with hybrids only where the slab has a gap. A lower pose or path may exist, and only a few sorts of first reaction were searched. On a layer those were up to three sorts at what is left of the surface, and one attack on the inhibitor.", "known_errors": "Such calculations failed our test of whether they predict a measured selectivity. A kinetic rule, which we fixed beforehand, turned their energies into a call of growth on one surface, on the other, or with no selectivity. It was right for 22 of 50 published cases (44%), where always saying “no selectivity” is right for 25. Of the 25 selective cases it got 6 and had 3 backwards, and it called 9 of the other 25 selective. Where all the functionals agreed it was right for 19 of 38. On 24 further cases it got 11, as does that same guess. This tests the slabs, the energies and that rule together, and says nothing of any one energy's accuracy. The simpler comparisons of rates that are given here weren't tested themselves, and neither they nor the methods' agreement should be read as a forecast of whether or where a film grows. Each surface is one small, ideal patch, which is taken to stay as it is. A rate is that of the most reactive site that was found, however scarce, so a face with few such sites can seem as reactive as one with many. Steps, grain boundaries, dirt, later reactions, the precursor's decomposition in the gas and the growth of nuclei are left out, so a ratio of first steps' rates isn't a film's selectivity. This method's transition states missed our check against measurements: r²SCAN+rVV10 put 18 of 19, mostly of small molecules on silicon and metals, lower against the gas than experiments do, and was off by 0.38 eV on average (76% of their mean size, or 3.7 decades in a rate at 250 °C), and rev-vdW-DF2 by 0.30 eV (59%). A second check judged r²SCAN+rVV10's mean errors by pass marks that we fixed beforehand. Its measurements are mostly of small molecules, and its desorptions mostly of weakly bound ones, near 200 K. The 55 free-energy barriers to desorption from metals were 22% off, mostly too high, which passes, but is no better than guessing one value for all (rev-vdW-DF2 was 30% off, mostly too low, and misses). Without Au and Ag r²SCAN+rVV10's error is 32%, which would miss. The 31 on bare oxides and graphite were 18% off, which passes (rev-vdW-DF2 was 29% off, and misses). The 20 prefactors of desorption were 1.5 decades off, mostly too high, which only just passes, but is no better than guessing one value for all. The 16 free-energy barriers to a first reaction on metals were 26% off, mostly too low, which misses (rev-vdW-DF2 was 26% off, mostly too low, and misses). The 14 free-energy barriers to a layer's decomposition on metals were 51% off, mostly too high, which misses, and is no better than guessing one value for all (rev-vdW-DF2 was 50% off, and misses). The worst was four times too high, in a perfect layer that left its fragments no free site, and 3 more layers gave no value. The 10 chances that a precursor reacts at a collision were 4.2 decades off, too high in 8, which misses, and is no better than guessing one value for all (rev-vdW-DF2 was 4.0 decades off, too high in 8, and misses). About half of those references are our estimates from the dose that saturates a face, whereas the calculation is for its best site. The 12 chances that H₂ or CH₄ reacts at a collision with a metal were 1.6 decades off, too high in 12, which passes (rev-vdW-DF2 was 1.0 decades off, too high in 10, and passes). The 43 full layers' densities were 27% off, which misses. On metals the outcome was right for 42 of 43 molecules that react on heating, and 18 of 27 that leave whole, which misses. Another 5 of its slowest cases hadn't ended. No rate was checked for a precursor of Mo, Ru or Hf, on a native oxide, or for any precursor on a layer. The Si₃N₄ slab isn't in its lowest form. The values here count from the slab as it was prepared, unless they say otherwise.", "definitions": "Energies are electronic ones, in eV, with no zero-point term. A binding energy, a top and a reaction energy count from the surface and the molecule apart, and are negative where they lie lower. A reaction's top is its highest saddle, or what stands in for one, and its products may lie higher still. Its barrier is that top above the whole molecule's bound state, as it's given. No barrier was searched between that state and the gas or a path's start, so the desorption barrier is taken as the binding's size. A reaction's values are those of the site where its path was followed, and its product may lie lower at another. A table of the fastest reaction's rates takes each method's own fastest at each temperature. But on a layer each reaction's way in from the gas was followed too, and gives the top where it's the harder step. A layer's loss counts from the intact layer, with any co-reactant apart. It's that of one of the better-held molecules, so a weaker one may go sooner, and the last ones later. A method that has no value for it is given r²SCAN+rVV10's in the fates. Those and the uptakes are a freshly dosed layer's, before any co-reactant. A star marks what is bound to the surface, and ·H a molecule or ligand that has taken up a hydrogen.", "rates": {"about": "Rates are by transition-state theory, from each named method's energies on r²SCAN+rVV10's structures, with a value for each temperature. The spread is the range of the methods' logarithms. rev-vdW-DF2 and optB88-vdW are close kin, so their agreement shows little. Gases are ideal, with their translation, rigid rotation, symmetry number and spin. Calculated vibrations are r²SCAN+rVV10's harmonic ones, of the whole molecule and of the surface's light atoms that it engages. A small imaginary one counts as real, and any under 50 cm⁻¹ is raised to that. Vibrations from the clean face are r²SCAN+rVV10's harmonic ones for the same sort of state without the inhibitor, so they leave out any entropy that crowding takes. Estimated vibrations come from a rule of ours, which turns a gas's rigid motions into soft vibrations and is fitted to calculated ones, so their prefactors are only typical ones. On 919 calculated states, most of them outside that fit, it misses the free energy's thermal part by 12% on average (about 13-fold in a rate at 280 °C), and by far more with bulky ligands, so it's shifted to match a like calculated state where there is one. Every site is taken to cover 0.2 nm², to match the calculated one, to ignore its neighbours and to trap each molecule that strikes it while it's empty. Desorption follows from that by detailed balance. “At once” marks a constant over kT/h, about 10¹³ s⁻¹, where this theory fails and no spread is given. A reaction's rate is how fast an unreacted site is converted for good, if that were its only reaction. A product can fall back until its by-product leaves, or until a further step uses it up, which is assumed to take a second. Only the time that a site spends unreacted is counted, so a rate can exceed that step's. A reaction with no barrier, whose product lies below the bound molecule, is taken straight from the gas, with no wait as that molecule, so its rate is an upper limit. A layer's group that leaves as a molecule counts as lost only once it's in the gas. An H atom that splits off an arriving molecule on a metal is assumed not to return. The rate includes the wait for a molecule, so it can't exceed the collisions, and methods that all reach that limit may still differ on the barrier. Tunnelling, other conformers and a weakly bound molecule's free gliding are left out, so the spread isn't the whole error. These are single steps on an ideal face, and not rates of growth.", "celsius": [250, 400, 550], "pressures_Pa": {"inhibitor": 100, "co-reactant": 100}}, "surfaces": {"W(110)": {"is": "bare W(110)", "work_function_eV": {"r²SCAN+rVV10": 4.99}}, "Si₃N₄": {"is": "amorphous Si₃N₄ with 4.3 NH₂ and 4.3 NH per nm²", "note": "This is one patch of 1.2 nm² of one glass, whose sites differ from each other and from other patches'. Its top has tetrahedra that share an edge, which may be unusually reactive.", "slab's_band_edges_from_the_vacuum_eV": {"r²SCAN+rVV10": {"highest_filled": -4.53, "lowest_empty": -0.76}, "HSE06-D3(BJ)": {"highest_filled": -5.15, "lowest_empty": -0.75}}}}, "precursor_on_the_clean_surfaces": {"W(110)": {"cell": "1.13 nm², 64 atoms before the gas, 3×3 k-points and 510 eV", "doubts": ["Some of these results are doubtful; see the notes after them."], "whole_molecule": {"held_by": "4 bonds between its Mo and the face's W and 6 bonds between its Cl and the face's W", "shortest_distances_Å": {"its Mo to the face's W": 2.74, "its Cl to the face's W": 2.42}, "its_most_stretched_bond": "Mo–Cl, by 18%", "bader_charge_of_the_bound_molecule_e": -1.73, "binding_energy_eV": {"r²SCAN+rVV10": -6.79, "rev-vdW-DF2": -6.19, "optB88-vdW": -6.05, "spread": "0.74 eV (11%)"}, "vibrations": "calculated", "desorption": {"log10_prefactor_per_second_at_400_C": 18.0, "log10_rate_constant_per_second": {"r²SCAN+rVV10": [-46.1, -31.8, -22.7], "rev-vdW-DF2": [-40.3, -27.3, -19.1], "optB88-vdW": [-39.0, -26.3, -18.2], "spread": [7.1, 5.5, 4.5]}}}, "fastest_reaction_by_r²SCAN+rVV10_at_400_C": {"equation": "MoCl₅ → MoCl₄* + Cl*", "doubts": ["Some of these results are doubtful; see the notes after them."], "sort": "scission of its Mo–Cl bond", "lengths_at_its_top_Å": {"Mo–Cl, parting": 2.69}, "bader_charge_of_the_gas's_atoms_at_its_end_e": -1.92, "vibrations": "calculated", "log10_prefactor_per_second_at_400_C": 12.5, "notes_on_the_results": {"doubts": ["By r²SCAN+rVV10 at 400 °C its product mostly falls back, so its rate rests on the assumed further step, and would be higher if that is quicker, as when its parts move apart on the metal or one of them desorbs."]}}, "notes_on_the_results": {"doubts": ["The search for poses also met a reacted state (MoCl₅ → MoCl₃* + Cl* + Cl*) at about -7.4 eV in r²SCAN+rVV10, below the bound molecule and every product on the surface that is given. No path to it is given, so the molecule may be held more firmly than these values and rates suggest."]}}, "Si₃N₄": {"doubts": ["Some of these results are doubtful; see the notes after them."], "whole_molecule": {"held_by": "1 bond between its Mo and the face's N and 2 hydrogen bonds between its Cl and the face's H", "shortest_distances_Å": {"its Mo to the face's N": 1.88, "its Cl to the face's H": 2.08}, "its_most_stretched_bond": "Mo–Cl, by 10%", "bader_charge_of_the_bound_molecule_e": -0.68, "binding_energy_eV": {"r²SCAN+rVV10": -2.49, "rev-vdW-DF2": -2.27, "optB88-vdW": -2.47, "HSE06-D3(BJ)": -2.83, "spread": "0.56 eV (22%)"}, "vibrations": "calculated", "desorption": {"log10_prefactor_per_second_at_400_C": 18.3, "log10_rate_constant_per_second": {"r²SCAN+rVV10": [-4.3, 0.8, 3.9], "rev-vdW-DF2": [-2.2, 2.4, 5.2], "optB88-vdW": [-4.1, 0.9, 4.1], "HSE06-D3(BJ)": [-7.5, -1.8]}}}, "fastest_reaction_by_r²SCAN+rVV10_at_400_C": {"equation": "N–H* + MoCl₅ → N–MoCl₄* + HCl", "sort": "exchange of its Cl with the face's N–H", "lengths_at_its_top_Å": {"N–H, parting": 3.25, "Mo–Cl, parting": 3.53, "Mo–N, forming": 1.92}, "vibrations": "calculated", "log10_prefactor_per_second_at_400_C": 12.4, "notes_on_the_results": {"doubts": ["At its path's end the HCl has given its proton to another atom, so its desorption energy includes its forming again."]}}, "other_reactions": [{"equation": "MoCl₅ → MoCl₅*, with new covalent bonds", "notes_on_the_results": {"doubts": ["At 400 °C its product mostly falls back."]}}], "notes_on_the_results": {"doubts": ["One of the face's protons moved to, or well towards, another atom under the bound molecule. The binding includes that, and no barrier to it was searched for."]}}}, "inhibitor_on_the_clean_surfaces": {"W(110)": {"cell": "1.13 nm², 64 atoms before the gas, 3×3 k-points and 510 eV", "whole_molecule": {"held_by": "2 bonds between its S and the face's W", "shortest_distances_Å": {"its S to the face's W": 2.42}, "bader_charge_of_the_bound_molecule_e": -0.2, "binding_energy_eV": {"rev-vdW-DF2": -1.64, "optB88-vdW": -1.55}, "vibrations": "calculated", "desorption": {"log10_prefactor_per_second_at_400_C": 17.1, "log10_rate_constant_per_second": {"r²SCAN+rVV10": [0.1, 3.9, 6.3], "rev-vdW-DF2": [2.6, 5.8, 7.9], "optB88-vdW": [3.4, 6.5, 8.4], "spread": [3.3, 2.6, 2.1]}}}, "fastest_reaction_by_r²SCAN+rVV10_at_400_C": {"equation": "MeSH → SMe* + H*, by S–H scission", "doubts": ["Some of these results are doubtful; see the notes after them."], "sort": "scission of its S–H bond", "bader_charge_of_the_gas's_atoms_at_its_end_e": -1.07, "vibrations": "calculated", "notes_on_the_results": {"doubts": ["No barrier was found on the path to its product, so its rate is an upper limit."]}}, "other_reactions": [{"equation": "MeSH → CH₃S* + H*, by C–H scission"}]}, "Si₃N₄": {"whole_molecule": {"held_by": "1 hydrogen bond between its H and the face's N and 1 hydrogen bond between its S and the face's H", "shortest_distances_Å": {"its H to the face's N": 1.98, "its S to the face's H": 2.46}, "bader_charge_of_the_bound_molecule_e": -0.04, "binding_energy_eV": {"r²SCAN+rVV10": -0.61, "rev-vdW-DF2": -0.58, "optB88-vdW": -0.67, "HSE06-D3(BJ)": -0.7, "ωB97M-V": -0.57, "spread": "0.13 eV (21%)"}, "vibrations": "calculated", "desorption": {"log10_prefactor_per_second_at_400_C": 15.7, "log10_rate_constant_per_second": {"r²SCAN+rVV10": [11.0, 12.1, 12.8], "rev-vdW-DF2": [11.4, 12.4, 13.0], "optB88-vdW": [10.5, 11.7, 12.4], "HSE06-D3(BJ)": [10.2, 11.4, 12.2], "ωB97M-V": [11.4, 12.4, 13.0], "spread": [1.2, 1.0, 0.8]}}}, "fastest_reaction_by_r²SCAN+rVV10_at_400_C": {"equation": "NH₂* + MeSH → SMe* + NH₃", "sort": "condensation of its S–H with the face's N–H group", "lengths_at_its_top_Å": {"S–H, parting": 2.28, "H–N, forming": 1.03, "Si–S, forming": 2.82}, "desorption_barrier_of_the_by_product_eV": {"r²SCAN+rVV10": 0.56, "rev-vdW-DF2": 0.53, "optB88-vdW": 0.58, "HSE06-D3(BJ)": 0.58, "ωB97M-V": 0.57, "spread": "0.05 eV (9%)"}, "vibrations": "calculated", "log10_prefactor_per_second_at_400_C": 11.8}, "other_reactions": [{"equation": "MeSH → SMe* + H*, by S–H scission, opening one of the face's Si–N bonds", "notes_on_the_results": {"doubts": ["At 400 °C its product mostly falls back."]}}]}}, "inhibitor_layers": {"W(110)": {"form": "a layer of CH₃S from MeSH, held by S–W bonds (MeSH → CH₃S* + ½ H₂)", "doubts": ["Some of these results are doubtful; see the notes after them."], "molecules_in_the_cell": 12, "molecules_per_nm2": 8.1, "height_Å": 4.1, "bonds_to_the_face": {"S–W": {"for_each_molecule": 2.9, "mean_Å": 2.52}}, "share_of_the_face_hidden_from_above": 0.99, "widest_opening_from_above_Å": 0.6, "widest_opening_with_one_missing_Å": 1.8, "energy_of_adding_the_first_eV": {"r²SCAN+rVV10": -2.57, "rev-vdW-DF2": -2.37, "optB88-vdW": -2.31, "spread": "0.26 eV (10%)"}, "loss_by_heat": {"equation": "CH₃S* → CH₃* + S*", "doubts": ["Some of these results are doubtful; see the notes after them."], "reaction_energy_eV": {"r²SCAN+rVV10": 0.14, "rev-vdW-DF2": 0.19, "optB88-vdW": 0.24, "spread": "0.10 eV (71%)"}, "vibrations": "calculated and estimated", "log10_rate_of_crossing_its_top_per_molecule_per_second": {"r²SCAN+rVV10": [5.5, 7.2, 8.3], "rev-vdW-DF2": [5.5, 7.2, 8.3], "optB88-vdW": [4.6, 6.5, 7.7], "spread": [0.9, 0.7, 0.6]}, "notes_on_the_results": {"doubts": ["By r²SCAN+rVV10 at 400 °C its product mostly falls back, so its rate of crossing is an upper limit on its decomposing by this path.", "A stretch of its way has no located saddle, and a higher one may lie there.", "In CH₃S* → CH₃* + S* nothing was followed to the gas. Its products lie where the path ended, which may be far above their lowest places. So the molecule may decompose nearly as fast as it crosses that top."]}}, "loss_by_H₂": {"equation": "CH₃S* + H₂ → MeSH + H*", "doubts": ["Some of these results are doubtful; see the notes after them."], "reaction_energy_with_the_by_product_in_the_gas_eV": {"r²SCAN+rVV10": 0.77, "rev-vdW-DF2": 0.73, "optB88-vdW": 0.74, "spread": "0.04 eV (5%)"}, "vibrations": "calculated", "log10_rate_per_molecule_per_second": {"r²SCAN+rVV10": [-8.7, -5.8, -4.0], "rev-vdW-DF2": [-8.8, -5.9, -4.1], "optB88-vdW": [-9.5, -6.5, -4.5], "spread": [0.8, 0.7, 0.5]}, "notes_on_the_results": {"doubts": ["A stretch of its way has no located saddle, and a higher one may lie there.", "The layer is crowded, in that its weakest molecule gains 1.6 eV less than a lone one in r²SCAN+rVV10. Any one molecule's loss can relieve that, so a fast loss may only thin the layer."]}}, "notes_on_the_results": {"doubts": ["The program warned of the cell with 10 molecules (density in vacuum).", "The program warned of the cell with 11 molecules (density in vacuum).", "The program warned of the cell with 12 molecules (density in vacuum).", "The program warned of the cell with 13 molecules (density in vacuum).", "The program warned of the layer with a hole (density in vacuum)."]}}, "Si₃N₄": {"form": "a layer of CH₃S from MeSH, held by S–Si bonds, in place of some of the face's NH₂ (MeSH + NH₂* → CH₃S* + NH₃)", "molecules_in_the_cell": 4, "molecules_per_nm2": 3.4, "height_Å": 2.1, "bonds_to_the_face": {"S–Si": {"for_each_molecule": 1.0, "mean_Å": 2.16}}, "share_of_the_face_hidden_from_above": 0.61, "widest_opening_from_above_Å": 3.7, "widest_opening_with_one_missing_Å": 5.1, "face's_protons_left_in_the_cell": {"N–H": 7}, "energy_of_adding_the_first_eV": {"r²SCAN+rVV10": -0.2, "rev-vdW-DF2": -0.24, "optB88-vdW": -0.26, "HSE06-D3(BJ)": -0.36, "ωB97M-V": -0.22, "spread": "0.16 eV (80%)"}, "notes_on_the_results": {"doubts": ["By r²SCAN+rVV10 this form wouldn't be taken up in 100 s at 100 Pa and then stay for a second, between 100 and 300 °C, so the layer may not form."]}}}, "precursor_on_a_full_layer": {"W(110)": {"note": "These take the layer as given, though r²SCAN+rVV10 doesn't show it to stay at 250 or 400 or 550 °C.", "doubts": ["Some of these results are doubtful; see the notes after them."], "not_searched": ["The products of scission of its Mo–Cl bond didn't keep their bonds as DFT relaxed them."], "whole_molecule": {"held_by": "the charge that it has traded with the surface, with no bond or hydrogen bond, going by distances", "shortest_distances_Å": {"its Mo to an inhibitor's H": 2.87}, "height_of_its_Mo_above_the_undisturbed_layer's_highest_heavy_atom_Å": 2.9, "bader_charge_of_the_bound_molecule_e": -0.92, "binding_energy_eV": {"r²SCAN+rVV10": -2.47, "rev-vdW-DF2": -1.86, "optB88-vdW": -2.09, "spread": "0.61 eV (25%)"}, "vibrations": "estimated", "desorption": {"log10_prefactor_per_second_at_400_C": 16.8, "log10_rate_constant_per_second": {"r²SCAN+rVV10": [-5.6, -0.6, 2.6], "rev-vdW-DF2": [0.3, 4.0, 6.4], "optB88-vdW": [-2.0, 2.3, 4.9], "spread": [5.9, 4.6, 3.8]}}}, "note_on_the_rates": "They take the molecule to wait as the bound ion, whose coverage isn't known. An empty site's rate, which is an upper limit, has a log10 of -1.8 at 400 °C in r²SCAN+rVV10.", "notes_on_the_results": {"doubts": ["The bound precursor is partly or wholly an ion, with no bond to the face or the layer. Such ions repel, so this binding holds only for about one to a cell, and doesn't show that they would fill the sites. No hybrid checked that transfer of charge, which semilocal functionals tend to overstate."]}}, "Si₃N₄": "It wasn't calculated, since this layer isn't shown to stay at any of these temperatures, by any of the methods."}, "precursor_on_a_layer_with_one_molecule_missing": {"W(110)": {"note": "These take the layer as given, though r²SCAN+rVV10 doesn't show it to stay at 250 or 400 or 550 °C.", "doubts": ["Some of these results are doubtful; see the notes after them."], "whole_molecule": {"held_by": "the charge that it has traded with the surface, with no bond or hydrogen bond, going by distances", "shortest_distances_Å": {"its Cl to an inhibitor's H": 2.6}, "bader_charge_of_the_bound_molecule_e": -0.9, "binding_energy_eV": {"r²SCAN+rVV10": -2.66, "rev-vdW-DF2": -2.04, "optB88-vdW": -2.2, "spread": "0.62 eV (23%)"}, "vibrations": "estimated", "desorption": {"log10_prefactor_per_second_at_400_C": 16.8, "log10_rate_constant_per_second": {"r²SCAN+rVV10": [-7.4, -2.0], "rev-vdW-DF2": [2.6, 5.2], "optB88-vdW": [-3.0, 4.3]}}}, "note_on_the_rates": "They take the molecule to wait as the bound ion, whose coverage isn't known. An empty site's rate, which is an upper limit, has a log10 of 4.1 at 400 °C in r²SCAN+rVV10.", "other_reactions": [{"equation": "MoCl₅ → MoCl₄* + Cl*", "doubts": ["Some of these results are doubtful; see the notes after them."], "r²SCAN+rVV10": {"reaction_energy_eV": -1.92}, "notes_on_the_results": {"doubts": ["At 400 °C its product mostly falls back.", "Its product has a MoCl₄ with no bond to the face or the layer. Whether that would stay wasn't calculated.", "The search met a form of the layer that lies 0.26 eV below the one that it was given, and its energies count from that."]}}], "notes_on_the_results": {"doubts": ["The bound precursor is partly or wholly an ion, with no bond to the face or the layer. Such ions repel, so this binding holds only for about one to a cell, and doesn't show that they would fill the sites. No hybrid checked that transfer of charge, which semilocal functionals tend to overstate.", "The search met a form of the layer that lies 0.26 eV below the one that it was given, and its energies count from that."]}}, "Si₃N₄": "It wasn't calculated, since this layer isn't shown to stay at any of these temperatures, by any of the methods."}, "comparison": {"about": "These are calculated steps on ideal slabs, and no forecast of whether or where a film grows, even where the methods agree. A rule that we built on such steps called 22 of 50 published cases of selective deposition rightly (44%), where always saying “no selectivity” gets 25. What follows comes from the same states as the rates above. The precursor's uptake is how often an empty site gains it for at least a second. Where the bound molecule stays that long, every collision is assumed to count, less any that a calculated saddle before that state turns back. Otherwise it's the collisions times the chance of its likeliest reaction that leaves its central atom there. It has a range where a product can fall back or carry that atom off, or where the whole molecule, if it ignored its neighbours, would fill most sites but leaves within a second, as the further step that uses that state up takes a second or no time. Where r²SCAN+rVV10 has a by-product leave within that second, its calculated exit is the further step, and gives no range. By our own criterion the inhibitor stays where a lone molecule takes the layer's form within 100 s at 100 Pa, and then can't return to the gas within a second. A form that loses an H to a metal, or an acidic one to a bare metallic nitride's N or a metal's adsorbed O (whose hop to the metal is assumed), stays instead unless it's over 0.2 eV uphill in free energy, with that H adsorbed or gone as H₂ at 0.1 Pa, and always where we lack the H's energy. The layer is then taken to be complete, unless heat removes one of its molecules, or takes one over the top of a scission on a metal (other than a β hydrogen's), within a second, which may only thin it, and the precursor then has no rate. Nor has it where a form that wouldn't last crosses such a top, or loses one of two fragments other than H, sooner than it returns to the gas. Otherwise, where no form stays the surface is taken to be clean, though a few molecules may still break there, and where only another form does, whose layer wasn't calculated, the precursor has no rate. A layer is full by our own cut-off on what a further molecule gains, and a missing molecule's site is as it was before the inhibitor came. Further bonds, cross-links and reactions of a molecule's leftover ligands are left out, and only a few sorts of loss were searched. A form that has given off a by-product is assumed not to return, though on a hydroxylated oxide it might, by taking a neighbouring OH's proton.", "the_inhibitor's_fate": {"W(110)": {"r²SCAN+rVV10": ["thins or decomposes", "thins or decomposes", "thins or decomposes"], "rev-vdW-DF2": ["thins or decomposes", "thins or decomposes", "thins or decomposes"], "optB88-vdW": ["thins or decomposes", "thins or decomposes", "thins or decomposes"]}, "Si₃N₄": {"r²SCAN+rVV10": ["reacts too slowly to stay", "reacts too slowly to stay", "reacts too slowly to stay"], "rev-vdW-DF2": ["reacts too slowly to stay", "reacts too slowly to stay", "reacts too slowly to stay"], "optB88-vdW": ["reacts too slowly to stay", "reacts too slowly to stay", "reacts too slowly to stay"], "HSE06-D3(BJ)": ["reacts too slowly to stay", "reacts too slowly to stay", "reacts too slowly to stay"], "ωB97M-V": ["reacts too slowly to stay", "reacts too slowly to stay", "reacts too slowly to stay"]}}, "log10_of_the_precursor's_uptake_on_W(110)_over_that_on_Si₃N₄": {"without the inhibitor": {"r²SCAN+rVV10": [0.0, 0.1, 0.5], "rev-vdW-DF2": [0.0, 0.5, "0.4 to 1.4"], "optB88-vdW": [0.0, 0.0]}}, "at_400_C": {"the inhibitor": "By r²SCAN+rVV10, on W(110) the inhibitor thins or decomposes, and on Si₃N₄ it reacts too slowly to stay. On W(110) heat breaks up a better-held molecule of the layer in very roughly 10^-7 s (CH₃S* → CH₃* + S*, +0.1 eV), though its fragments may rejoin. What that leaves can differ from the calculated gap. On Si₃N₄ the inhibitor would react in about 10^3.7 s, so a longer dose or a slightly lower barrier would leave some of it.", "without the inhibitor": "By r²SCAN+rVV10, on W(110) the precursor binds by 6.8 eV and stays, and is assumed to be taken up at every collision, which is an upper limit, as any barrier on its way in is left out. On Si₃N₄ the precursor is taken up by reacting (N–H* + MoCl₅ → N–MoCl₄* + HCl), at about 10^4 s⁻¹. On Si₃N₄ that uptake is an empty site's, but most sites hold the whole molecule, and so react at about 10^2 s⁻¹. Its calculated uptake is within tenfold on the two by all 3 methods. It's over 1 s⁻¹ on both by all 3 methods."}}, "run_times": {"about": "Measured hours of all the calculations that this pair draws on, most of which other records share. A card is a GPU.", "programs": ["dft", "dft", "PET-MAD-S 1.6.0", "simple-dftd3 1.7"], "r²SCAN+rVV10": {"core_hours": 1074.8}, "rev-vdW-DF2": {"core_hours": 156.47}, "optB88-vdW": {"core_hours": 123.92}, "HSE06-D3(BJ)": {"core_hours": 11.9, "card_hours": 0.11}, "ωB97M-V": {"core_hours": 23.79, "card_hours": 0.07}, "searches, and other runs": {"core_hours": 413.48, "card_hours": 0.23}}}